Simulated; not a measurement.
{"formula": "Eu3Pt2", "space_group": "R-3", "property": "electric field gradients and quadrupole couplings", "method": {"name": "r²SCAN", "program": "dft", "known_error": "These runs use the DFT code's usual PAW data, as the ground state did."}, "notes": ["The gradients are for atoms at rest. Vzz is the tensor's principal value of largest size. A coupling is the size of eQVzz/h, for the isotope's tabulated quadrupole moment Q (Stone, IAEA, INDC(NDS)-0833, 2021). A site's number counts its element's sites in the structure's order.", "Spin–orbit coupling is left out, which can move the gradients at and beside Eu and Pt. In our tests it moved some heavy elements' by next to nothing, and Bi's in Bi₂Se₃ by over half.", "We haven't compared a gradient at Eu with measurement, so the known error doesn't cover it.", "We haven't compared a gradient at Pt with measurement, so the known error doesn't cover it.", "The gradients are those of the magnetic state, whose order, uneven filling of the orbitals or slight distortion can give a site a gradient or an asymmetry that the structure's symmetry forbids. Where it makes a site's atoms differ, the largest is given. An NQR line leaves out the hyperfine field of that order, which would split it.", "The remaining notes are on the crystal's structure and ground state.", "r²SCAN puts Eu's filled 4f levels too high, which narrows the gap of a compound of divalent Eu or closes it, and its volume can be 5% too small.", "r²SCAN can choose the wrong magnetic order in a metal."], "structure": {"cell": {"a": 8.964, "c": 17.4}, "sites": [["Eu", "3a", 0, 0, 0], ["Eu", "6c", 0, 0, 0.1986], ["Eu", "18f", 0.0078, 0.2608, 0.5933], ["Pt", "18f", 0.0199, 0.6141, 0.569]], "relaxed_in": "r²SCAN", "starting_structure": "a calculated one from the Materials Project"}, "values": {"sites": {"Eu1": {"Vzz_1e21_V_per_m2": 6.71, "asymmetry": 0.0, "isotope": "151Eu", "quadrupole_coupling_size_MHz": 147, "highest_NQR_line_MHz": 44.0}, "Eu2": {"Vzz_1e21_V_per_m2": 8.4, "asymmetry": 0.0, "isotope": "151Eu", "quadrupole_coupling_size_MHz": 183, "highest_NQR_line_MHz": 55.0}, "Eu3": {"Vzz_1e21_V_per_m2": 6.42, "asymmetry": 0.75, "isotope": "151Eu", "quadrupole_coupling_size_MHz": 140, "highest_NQR_line_MHz": 38.7}, "Pt": {"Vzz_1e21_V_per_m2": -13.8, "asymmetry": 0.49, "Vzz_axis": "at 75° to its shortest bond (to Eu)"}}}, "ground_state": {"method": "r²SCAN", "program": "dft", "energy_above_hull_meV_per_atom": 0, "magnetic_order": "ferromagnetic"}, "notes_on_the_results": {"notes": ["By Löwdin's projections in the DFT code, Pt's d orbitals hold 9.09 electrons, and dxy + dx²−y² − (dxz + dyz)/2 − dz² is 0.00, with z along the axis of Vzz. These counts move charge from anions to cations, so they compare only between sites with like neighbours, and to about 0.03 electron. A positive imbalance makes Vzz more positive, but uneven p orbitals, which aren't counted, often outweigh it.", "The gradient at Pt is what is left of large parts that cancel.", "At Eu1, Eu2 and Eu3, a coarser mesh of k-points may change the gradient by up to a quarter, or by 0.04 × 10²¹ V/m² where it is small."]}, "run_times": {"this_property": ["r²SCAN single point with electric field gradients (15 atoms, 8×8×8 k-mesh, spin-polarised): 2.2 min on 16 vCPUs (Intel Xeon).", "r²SCAN single point with electric field gradients on a coarser k-mesh as a check (15 atoms, 324 k-points, spin-polarised): 3.0 min on 16 vCPUs (Intel Xeon).", "r²SCAN single point (15 atoms, 324 k-points, spin-polarised): 2.7 min on 16 vCPUs (AMD EPYC).", "Together these used 2.1 vCPU-hours."]}}